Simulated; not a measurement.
{"formula": "Zr2Ni", "space_group": "I4/mcm", "property": "sound speeds, the Debye temperature, and rough estimates of the thermal conductivity", "method": {"name": "Christoffel's equation for sound, starting from the crystal as relaxed in vdW-DF-cx", "program": "VASP 6.6.1", "run_in": "vdW-DF-cx", "by_quantity": ["Debye temperature, longitudinal speed of sound, transverse speed of sound: vdW-DF-cx, from the elastic constants"], "in_general": "The elastic constants, from strained cells in the ground state's own method, give the speeds and the Debye temperature. Cahill's model gives the conductivity of a glass, and Slack's formula a rough one for the crystal, with no scattering calculated and the anharmonicity guessed from Poisson's ratio. In our test on 51 measured crystals, with r²SCAN's elastic constants, Slack's was typically off by a factor of 2.6, either way. The ground state's own program gives the stresses. Our own scripts fit the elastic constants to them, and apply the published formulas."}, "structure": {"cell": {"a": 6.433, "c": 5.155}, "sites": [["Zr", "8h", 0.1629, 0.6629, 0], ["Ni", "4a", 0, 0, 0.25]], "relaxed_in": "vdW-DF-cx", "starting_structure": "a measured one from the Crystallography Open Database"}, "values": {"longitudinal_sound_speed_of_a_polycrystal_in_km/s": 4.63, "shear_sound_speed_of_a_polycrystal_in_km/s": 1.78, "Debye_mean_of_the_sound_speeds_in_km/s": 1.98, "highest_sound_speed_in_any_direction_in_km/s": 4.85, "lowest_sound_speed_in_any_direction_in_km/s": 1.14, "acoustic_impedance_of_a_polycrystal_in_MRayl": 34.8, "Debye_temperature_from_the_elastic_constants_in_K": 226, "least_lattice_thermal_conductivity_at_300_K_by_Cahill's_model_in_W/(m_K)": 0.62, "lattice_thermal_conductivity_at_300_K_by_Slack's_formula_in_W/(m_K)": null}, "notes_on_the_results": {"notes": ["Sound, from the elastic constants by VASP's vdW-DF-cx: in a polycrystal 4.63 km/s lengthwise and 1.78 in shear, from a bulk modulus of 129 GPa, a shear modulus of 23.7 GPa and a density of 7.51 g/cm³. Its acoustic impedance is 34.8 MRayl.", "The three waves' speeds in km/s are 4.85, 1.92 and 1.14 along a; 4.81, 1.92 and 1.92 along c. Over all directions they range from 1.14 to 4.85.", "Debye temperature: 226 K, from a mean speed of 1.98 km/s, which is over the single crystal's directions and weights the slowest waves most.", "Cahill's model gives 0.62 W/(m K) at 300 K for the conductivity that its lattice would have as a glass, which is roughly the least that it could have.", "In vdW-DF-cx it is a metal, whose electrons carry and scatter heat, so Slack's estimate is left out."]}, "run_times": {"this_calculation": ["The learned potential PET-OMat, finite-difference Hessian to precondition DFT's relaxation, 4 runs (6 atoms): 8 to 10 s each on 4 vCPUs (AMD EPYC), summing to 37 s.", "VASP, vdW-DF-cx relaxation in a fixed cell for the elastic constants, 4 runs (6 atoms, 13×13×13 k-mesh, 3 steps): 12 to 26 min each on 16 vCPUs, summing to 71 min.", "Together these used 19 vCPU-hours."]}}